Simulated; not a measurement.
{"material": "amorphous La₆₂Hf₃₈ oxide", "nominal_atomic_percent": {"Hf": 14.13, "La": 23.05, "O": 62.83}, "how_its_cells_were_made": "The learned potential PET-MAD-S 1.6 cooled 6 melts of about 100 atoms (starting temperature 4300 to 4500 K) at 94 to 300 K/ps, with its pressure corrected to DFT's, to 45% of their starting temperature, and then to 300 K in a few ps. VASP, in r²SCAN+rVV10 without spin, then relaxed each glass's atoms and volume at 0 K. Springs kept the hot anions from pairing. So fast a quench leaves more disorder than a real glass has, and the composition may really crystallise or unmix.", "cell": "Number 4 of 6. One cell's values scatter about the glass's.", "atoms_in_the_cell": {"Hf": 14, "La": 24, "O": 64}, "structure": {"method": "A learned potential's quench, last relaxed in r²SCAN+rVV10 by our DFT code.", "cubic_cell_side_angstrom": 11.618, "positions_angstrom": {"Hf": [[8.14, 7.85, 3.72], [2.04, 10.57, 4.57], [3.0, 6.82, 10.36], [5.19, 3.3, 9.87], [1.3, 10.64, 7.69], [7.92, 10.86, 3.31], [4.45, 6.74, 4.54], [7.44, 5.34, 1.89], [11.41, 5.23, 8.45], [1.71, 4.78, 4.68], [6.23, 6.63, 10.02], [7.33, 0.95, 10.0], [7.79, 1.83, 6.29], [4.35, 8.75, 7.53]], "La": [[8.84, 3.89, 9.74], [10.68, 5.29, 1.19], [1.7, 7.25, 2.38], [7.99, 9.64, 11.51], [4.97, 3.1, 4.5], [4.02, 0.83, 7.71], [10.81, 0.28, 9.97], [4.78, 0.7, 1.48], [5.08, 8.25, 1.36], [4.14, 4.44, 1.27], [3.26, 5.14, 7.45], [0.58, 2.26, 6.69], [11.18, 7.61, 5.9], [5.35, 10.66, 5.07], [10.32, 11.15, 5.53], [1.71, 2.93, 10.36], [8.14, 2.18, 1.41], [7.21, 5.66, 6.72], [7.76, 9.24, 7.8], [11.17, 10.25, 1.97], [2.45, 10.51, 10.8], [9.9, 4.24, 4.85], [11.12, 8.02, 10.36], [1.3, 1.9, 2.46]], "O": [[9.32, 0.24, 2.32], [8.29, 10.88, 9.43], [3.27, 5.19, 3.38], [0.43, 9.98, 9.37], [3.56, 11.41, 3.61], [0.95, 3.67, 0.91], [5.7, 10.32, 7.47], [8.86, 6.66, 5.17], [8.57, 4.52, 0.39], [2.87, 3.4, 5.69], [1.74, 5.29, 9.51], [11.4, 7.5, 1.05], [1.8, 8.28, 10.96], [7.22, 9.35, 2.09], [0.65, 9.68, 6.04], [6.21, 3.74, 2.29], [10.61, 5.56, 10.33], [6.29, 6.22, 0.49], [6.47, 0.61, 3.06], [3.26, 6.52, 0.77], [4.14, 10.31, 0.73], [7.49, 3.6, 5.49], [5.42, 1.22, 9.44], [4.45, 5.23, 10.23], [0.44, 3.19, 4.28], [3.54, 2.46, 2.58], [6.67, 4.82, 8.99], [9.16, 1.7, 10.84], [5.69, 1.42, 6.02], [9.53, 5.0, 7.59], [2.62, 6.49, 5.5], [11.47, 3.13, 8.88], [6.37, 6.61, 3.37], [11.5, 7.2, 8.1], [1.79, 0.81, 9.15], [5.17, 8.01, 5.82], [3.23, 7.31, 8.37], [8.02, 0.04, 5.29], [4.78, 7.95, 10.53], [9.59, 9.41, 3.64], [10.18, 10.0, 11.45], [3.67, 3.06, 8.53], [6.93, 0.16, 0.2], [9.04, 4.01, 2.8], [9.62, 9.17, 6.63], [5.13, 5.14, 5.78], [0.9, 0.32, 0.5], [3.16, 10.2, 8.55], [0.71, 4.82, 6.6], [6.83, 2.81, 10.94], [7.91, 7.81, 10.05], [3.34, 9.77, 5.99], [8.83, 6.79, 2.16], [0.19, 5.91, 3.84], [7.13, 9.33, 4.64], [3.95, 2.67, 11.35], [3.83, 8.08, 3.2], [9.82, 2.05, 5.88], [1.23, 9.25, 3.28], [0.45, 0.1, 3.86], [7.9, 2.0, 8.25], [2.02, 0.43, 6.28], [11.22, 0.21, 7.59], [6.07, 7.45, 8.12]]}}, "density": {"method": "The volume that VASP's r²SCAN+rVV10 gave after the learned potential's quench.", "known_error": "It was 4% from the measured density (root mean square) in 45 oxide glasses and dense films.", "g_per_cm3": 7.26}, "thermal_conductivity": {"method": "Calculated by the harmonic theory of Allen and Feldman, in r²SCAN+rVV10 without spin, by our plane-wave PAW DFT code. That relaxed the cell's atoms again at its volume, to 0.003 eV/Å, and found its force constants by perturbation theory, at 500 eV and Γ. They were interpolated to 4×4×4 wavevectors, with the long-ranged forces of the Born charges. A mode's diffusivity sums its couplings to the others by the heat flux, and we gave that sum's delta function a Gaussian's standard deviation of 0.86 meV, which is four spacings of the lower half of the modes. The modes have Bose–Einstein statistics, and the structure is frozen at every temperature. Anharmonicity, the long free paths of sound waves, any electrons' heat and a film's interfaces are left out.", "known_error": "It usually reads low, and it failed its check on films. For about 55 bulk oxide glasses at room temperature, it gave a median 0.8 of the measured value, and 0.65 to 1.1 for eight in ten. About a quarter of those were measured as diffusivities, which we multiplied by our own heat capacities. For 19 oxide and nitride films the median was 0.8 too, but that range was 0.5 to 1.6, and it predicted the changes between one laboratory's films no better than assuming none. In–Zn and In–Ga–Zn oxides read 0.45 to 0.75, and no oxide of Hf or Zr could be checked. Other temperatures are nearly unchecked, and the cold values can be much lower still, as Si₃N₄'s was at 100 K.", "at_300_k_w_per_m_k": 0.753, "along_x_y_and_z_at_300_k_w_per_m_k": [0.752, 0.746, 0.761], "by_temperature_w_per_m_k": {"100 K": 0.423, "150 K": 0.558, "200 K": 0.65, "250 K": 0.711, "300 K": 0.753, "400 K": 0.803, "500 K": 0.829, "600 K": 0.844}}, "dielectric_response": {"method": "Perturbation theory in r²SCAN+rVV10 by our DFT code, on a shifted 2×2×2 mesh, with the ions' part from the harmonic modes at Γ. One soft mode can dominate that part in a cell.", "known_error": "These weren't themselves checked against measurements. In 356 oxide cells both constants were a median 2% above those of a method in VASP, whose static constant erred by about 25% against measured oxides. That one was 1.6 to 1.8 times too high for five of nine films with much La or Zr, and only 0.4 to 0.6 of the four highest measured constants, those of Nb₂O₅, SrTa₂O₆, LaLuO₃ and a bismuth borate.", "electronic_dielectric_constant": 4.26, "static_dielectric_constant": 24.1, "mean_born_charges_e": {"Hf": 4.84, "La": 4.14, "O": -2.61}}, "notes_on_the_results": {"remarks": ["1 of the 6 melts showed Bragg peaks at first, and ended amorphous only when cooled again, faster."]}, "run_times": ["r²SCAN+rVV10 relaxation, perturbation theory with a field and Allen–Feldman sums in our DFT code (102 atoms): 879 s on 16 vCPUs (AMD EPYC)."]}